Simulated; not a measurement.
{"formula": "Pd21Ge8", "space_group": "I4_1/a", "property": "relaxed structure and formation energy", "method": {"name": "r²SCAN", "program": "dft", "known_error": "On alloys and other crystals with few anions or none in our tests, it missed measured formation enthalpies by 0.05 eV per atom and volumes by 1.5% on average. Its competing phases and elements may have used one too. Put on one zero, their energies agreed within 0.13 meV per atom in nine of ten, but about one magnetic run in fifty ended in another state."}, "notes": ["A learned potential took the relaxation's first steps, and DFT finished it. No distortion of lower symmetry was looked for, except any that an order of spins or orbitals brings, so the crystal may be unstable against one.", "The hull is built from a list of measured and predicted phases of these elements, in the same method. Most of those were relaxed by a learned potential and then loosely by DFT, which in a few left the potential's cell as it was.", "In our tests the cohesive energies of 22 transition metals missed by 0.4 eV per atom on average, and a compound carries its elements' errors in proportion.", "The states at the Fermi level are averaged over about 0.1 eV.", "A label such as Pd1 counts that element's sites, in the structure's order.", "The formation energy is relative to fcc Pd (ferromagnetic in r²SCAN, unlike the real metal; the moments lower it by about 10 meV per atom) and diamond Ge.", "Our list of phases has no other structure of this formula, so none was compared."], "structure": {"origin_choice": 2, "cell": {"a": 13.143, "c": 10.067}, "sites": [["Pd", "4a", 0, 0.25, 0.125], ["Pd", "16f", 0.0143, 0.03, 0.1359], ["Pd", "16f", 0.0533, 0.3394, 0.7281], ["Pd", "16f", 0.0821, 0.3575, 0.3462], ["Pd", "16f", 0.0911, 0.0032, 0.4274], ["Pd", "16f", 0.2023, 0.4724, 0.1384], ["Ge", "16f", 0.0958, 0.3737, 0.9713], ["Ge", "16f", 0.0968, 0.0468, 0.677]], "relaxed_in": "r²SCAN", "before_relaxation": {"source": "a calculated one from the Materials Project", "space_group": "I4_1/a", "origin_choice": 2, "cell": {"a": 13.099, "c": 9.999}, "sites": [["Pd", "4a", 0, 0.25, 0.125], ["Pd", "16f", 0.0138, 0.0301, 0.136], ["Pd", "16f", 0.0538, 0.3393, 0.728], ["Pd", "16f", 0.0828, 0.3578, 0.3469], ["Pd", "16f", 0.0912, 0.0033, 0.427], ["Pd", "16f", 0.2025, 0.4712, 0.1397], ["Ge", "16f", 0.0958, 0.374, 0.9713], ["Ge", "16f", 0.0969, 0.0467, 0.6769]]}}, "values": {"formation_energy_eV_per_atom": -0.468, "energy_above_hull_meV_per_atom": 0, "cohesive_energy_eV_per_atom": 4.51, "band_gap_eV": 0.0, "states_at_fermi_level_per_eV_per_atom": 0.28, "unenhanced_sommerfeld_coefficient_mJ_per_K2_per_mol_of_atoms": 0.67, "density_g_per_cm3": 10.76, "volume_Å3_per_atom": 14.99, "magnetic_order": "none", "dimensions_of_bonding": 3, "is_polar": false, "nearest_neighbours_Å": {"Pd–Ge": 2.51}, "neighbours": {"Pd1 and Pd5": "4 Ge at 2.52 to 2.76 Å and 8 Pd at 2.71 to 3.15 Å", "Pd2": "4 Ge at 2.54 to 2.61 Å and 9 Pd at 2.76 to 3.20 Å", "Pd3": "3 Ge (1 at 2.52, 1 at 2.53 and 1 at 2.55 Å) and 8 Pd at 2.71 to 2.95 Å", "Pd4": "4 Ge (1 at 2.51, 2 at 2.79 and 1 at 2.81 Å) and 10 Pd at 2.76 to 3.20 Å", "Pd6": "4 Ge at 2.52 to 2.95 Å and 8 Pd at 2.72 to 3.15 Å", "Ge1": "10 Pd at 2.52 to 2.95 Å", "Ge2": "10 Pd at 2.51 to 2.79 Å"}, "shortest_distances_of_other_pairs_Å": {"Ge–Ge": 3.9}, "lowest_mixture_of_other_formulas": [{"formula": "Pd3Ge", "space_group": "Pnma", "share_of_atoms": 0.69, "formation_energy_eV_per_atom": -0.439, "structure_is_by_analogy": true}, {"formula": "Pd2Ge", "space_group": "P-62m", "share_of_atoms": 0.31, "formation_energy_eV_per_atom": -0.522, "structure_is_from": "the Materials Project"}], "energy_above_that_mixture_meV_per_atom": -3}, "measured": ["Measured: density 10.92 g/cm³ (Pt8Al21 type)."], "notes_on_the_results": {"notes": ["The relaxed crystal is itself among the listed phases, one from the Materials Project, and the Materials Project or the COD lists a sample in its space group.", "No lower state came from starting with parallel spins."]}, "run_times": {"relaxation_and_ground_state": ["The learned potential PET-MAD, first guess at the structure, which DFT may not use (58 atoms): 17 s on 4 vCPUs (AMD EPYC).", "r²SCAN single point, 5 runs (58 atoms): from 25 s (45 k-points, light settings) to 76 s (108 k-points) on 16 vCPUs (AMD EPYC), summing to 4.5 min.", "r²SCAN relaxation (58 atoms, 45 k-points, 5 steps): 67 s on 16 vCPUs (AMD EPYC).", "r²SCAN single point with band energies (58 atoms, 4×4×4 k-mesh, bands at 42 k-points): 89 s on 16 vCPUs (AMD EPYC).", "Together these used 1.9 vCPU-hours."]}}